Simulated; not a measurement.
{"formula": "LaTaO4", "space_group": "P2_1/c", "property": "point defect", "of": {"defect": "interstitial H"}, "method": {"name": "HSE06 supercell at one k-point, with the atoms held where r²SCAN left them after a search in PBEsol, and corrected for its size", "program": "VASP 6.6.1, with our DFT code for the band gap and the permittivities, and pydefect 0.10.1 for the correction", "known_error": "Hydrogen's levels were 0.09 eV from measured ones on average in eight semiconductors, though in wide gaps it came out deep where a shallow state is also seen."}, "notes": ["Charges from +1 to −1 were calculated, in a supercell of 48 atoms whose images lie 9.5 Å apart. There, at one mean-value k-point, away from Γ, VASP relaxed eleven defect structures with PBEsol, and then, with r²SCAN, the best at each charge that the defect held. A relaxation stops, often at its first step in the second functional, once it is predicted to gain under 4 meV more in the first or 8 meV in the second, and that gain is counted. One that runs out of steps may have up to 50 meV left. The size correction (after Kumagai and Oba) uses a static permittivity of 28 to 120 by axis.", "Only its likeliest places were calculated, so a lower one may have been missed. Only the nearest neighbours are listed, so longer bonds may be left out.", "In such a compound of Ta, HSE06's gap may be too wide as well as too narrow, and the levels' depths err with it.", "The remaining notes are on the crystal's structure and ground state.", "In a wide-gap oxide of Ti, V, Nb, Ta, Mo or W, the gap in r²SCAN is typically 0 to 15% below the measured edge of absorption, by our tests."], "structure": {"cell": {"a": 7.67, "b": 5.576, "c": 7.822, "beta": 101.4}, "sites": [["La", "4e", 0.1552, 0.2275, 0.4027], ["Ta", "4e", 0.3329, 0.7344, 0.197], ["O", "4e", 0.1183, 0.5171, 0.1686], ["O", "4e", 0.1649, -0.01, 0.1368], ["O", "4e", 0.332, 0.6662, 0.9479], ["O", "4e", 0.4474, 0.083, 0.7894]], "relaxed_in": "r²SCAN", "starting_structure": "a measured one from the Crystallography Open Database"}, "values": {"host_band_gap_eV": 5.03, "stable_charges": [1, -1], "transition_levels": [{"charges": "+1/-1", "above_valence_band_eV": 4.23, "below_conduction_band_eV": 0.79}]}, "ground_state": {"method": "r²SCAN", "program": "our DFT code", "energy_above_hull_meV_per_atom": 0, "magnetic_order": "none"}, "notes_on_the_results": {"notes": ["VASP then ran HSE06 on three of the defect's structures and on the perfect cell, with the atoms held. Those are the states that were stable in r²SCAN or might become so, and the hybrid hasn't tested any other charge. The valence-band top is the perfect cell's highest level, moved by r²SCAN's step from its k-point to the true top, and the gap of 5.0 eV is HSE06's by our DFT code. These values leave out spin–orbit coupling, which narrows the ground state's gap by 0.05 eV.", "As the Fermi level rises through the gap, the defect's charge goes from +1 to −1. (+1/−1) lies 4.23 eV above the valence-band top and 0.79 eV below the conduction-band bottom. It takes more than one electron at once (negative U), and there the charge 0 lies 0.65 eV higher.", "Counting from the valence-band top, the study from r²SCAN's energies, in the same gap, has (+1/−1) at 4.11 eV.", "At a charge of +1, it has 1 O at 1.03 Å. At a charge of −1, it has 1 Ta at 1.82 Å and 1 La at 2.52 Å, and one O atom has moved 1.2 Å away from it."]}, "run_times": {"this_property": ["Our DFT code, r²SCAN single point (24 atoms, 32 k-points): 9 s on 4 vCPUs (AMD EPYC 9R45).", "Our DFT code, HSE06 single point with band energies (24 atoms, 18 k-points, bands at 5 k-points): 2.4 min on 16 vCPUs (AMD EPYC).", "Our DFT code, r²SCAN single point with band energies (24 atoms, 54 k-points, bands at 4 k-points): 18 s on 4 vCPUs (Intel Xeon Platinum 8488C).", "Our DFT code, r²SCAN DFPT Γ-point phonons, permittivity and Born charges with their ground state (24 atoms, 32 k-points, further k-points of its own for the field's response): 7.3 min on 4 vCPUs (Intel Xeon Platinum 8488C).", "Our DFT code, r²SCAN DFPT Γ-point phonons with their ground state (24 atoms, 120 k-points): 90 s on 16 vCPUs (AMD EPYC).", "pydefect, finite-size charge corrections, 20 runs: 2 to 3 s each on 4 vCPUs, summing to 47 s.", "Its runs, timed or not, include those on the perfect crystal, and the semilocal search for the defect's structures."]}}